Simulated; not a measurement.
{"material": "amorphous SiO₂/largely crystalline HfO₂ with an oxide layer of 75% Mg and 25% B", "family": "dipole layers between amorphous silica and largely crystalline hafnia", "design": {"dopant": "Mg", "codopant": "B", "share": 25}, "added_cations_1e14_per_cm2": {"B": 1.81, "Mg": 5.44}, "method": "Learned potentials made this structure. NEP89 quenched the two films, and PET-MAD relaxed them, and then, with every mass set to 25 u, melted the middle of the stack at 5000 K, held it at 3200 K for 4.5 ps, cooled it to 1400 K in 9 ps and then to 100 K, and relaxed it. r²SCAN at 500 eV (PAW, Γ point, dipole correction) then relaxed it for up to 12 steps, towards 0.12 eV/Å. Atoms tagged 0 stayed where the potentials put them, and those tagged 2 moved as one body. The undoped stacks' and crystalline oxides' values were calculated beforehand in the DFT code, with the same PAW files. A threshold shift is the vacuum step of a blank, which is the same stack with a layer of HfO₂, less this stack's.", "check_against_measurements": "This method missed its check: for six elements, differences between mean shifts were 0.32 V off, where 0.25 was allowed and predicting no change gives 0.44. That supports a large change's direction, and not its size. The other quantities are unchecked.", "limits": "There is no silicon channel, gate metal or fixed charge, and the layer was put at the interface by hand. The potentials have no explicit long-range electrostatics. PET-MAD's energies favour large dipoles more than r²SCAN's do, so it probably exaggerates differences between layers. The slab's free faces can set its gap. The melt's height is fixed by an assumed volume for each oxide, which the added thickness mostly repeats.", "note": "This is one small glass. Its step scatters from glass to glass by 0.6 to 1.2 V, depending on the layer, so only the mean of many is a prediction. A state's shares are as the DFT code divides it among the atoms, and another division would give other shares.", "zero_of_the_shifts": "The blank only adds HfO₂ to HfO₂, which should shift nothing, yet its vacuum step lies 0.26 ± 0.05 V from that of the stack with no layer, for an unknown cause. So the zero of these shifts is unsure by about that much, and those from the blank were mostly more negative than the measured ones. This layer's mean shift is negative from the blank and positive from the stack with no layer, so the calculation doesn't show which way it moves a threshold.", "threshold_shift_of_all_cells_V": {"mean": -0.248, "standard_error": 0.075, "cells": 127, "mean_from_the_stack_with_no_layer": 0.017}, "r2SCAN": {"vacuum_step_hafnia_less_silica_eV": -1.558, "slab_gap_eV": 4.141, "highest_filled_state_shares": {"O": 0.95, "Si": 0.03, "Hf": 0.01, "Mg": 0.01, "B": 0.0}, "lowest_empty_state_shares": {"O": 0.4, "Si": 0.0, "Hf": 0.59, "Mg": 0.0, "B": 0.0}, "threshold_shift_V": 0.268, "largest_force_left_eV_per_angstrom": 0.626, "dopants": {"B": {"effective_coordination_number": 2.97, "oxygen_bond_angstrom": 1.377, "share_of_its_oxygens_on_Si": 0.0, "share_of_its_oxygens_on_Hf": 0.83}, "Mg": {"effective_coordination_number": 4.01, "oxygen_bond_angstrom": 2.033, "share_of_its_oxygens_on_Si": 0.33, "share_of_its_oxygens_on_Hf": 0.67}}, "Si_O_Si_bridges": 45, "oxygens_on_one_Si": 7, "O_O_bonds": 0}, "structure_from_the_learned_potentials": {"cell_angstrom": [10.5, 10.5, 28.0], "elements": "O O O Si O Si Si Si Si O O O Si O O Si O O Si O Si O O Si O Si O Si O Si O O O O O Si O O Si O Si O O O O O O Si O O O O O O O Si O Si Si Si Si O Si O O O O O Si O O O O Hf O Hf Hf O O O O O O O O O Hf Hf O O O Hf O Hf O O O O Hf O Hf O O O Hf O Hf Hf O O O O Hf Hf Hf O Hf Hf O Hf O O O Hf Hf Hf O O O Hf O Hf O O O O O O O O Hf O O O Mg Mg O O Mg O B O O Mg O O B O Mg O Mg", "tags": "10100111100101111100001100001000111111010101001000010001111010110101010022122122122221112121112222212211211121221221111211112212122111212111122211111111111111111", "positions_angstrom": [[2.3, 4.627, 10.349], [8.64, 5.703, 7.42], [2.223, 9.799, 9.044], [5.654, 4.928, 6.61], [6.681, 10.021, 8.719], [6.19, 1.055, 8.994], [1.933, 4.219, 11.878], [2.821, 5.928, 14.19], [1.303, 4.641, 9.068], [6.353, 4.644, 8.056], [8.553, 8.902, 7.301], [8.95, 4.654, 15.558], [1.719, 0.686, 8.401], [8.685, 0.731, 11.839], [9.038, 6.158, 11.459], [9.759, 10.13, 11.27], [5.02, 1.105, 10.076], [0.752, 0.218, 11.573], [2.967, 1.622, 5.831], [2.766, 3.223, 5.52], [8.082, 9.222, 8.799], [2.188, 3.916, 7.889], [7.971, 7.724, 9.44], [1.987, 1.229, 11.226], [8.873, 7.211, 5.272], [7.969, 4.474, 8.266], [9.904, 9.843, 5.26], [2.728, 4.519, 6.474], [6.876, 4.357, 14.368], [0.227, 0.651, 5.801], [0.451, 7.987, 6.642], [4.494, 1.259, 5.338], [8.66, 3.322, 11.641], [9.268, 9.925, 9.71], [7.967, 4.973, 9.826], [2.684, 8.253, 9.345], [1.654, 1.676, 9.684], [5.914, 9.584, 11.293], [8.563, 2.838, 5.878], [5.154, 0.178, 13.393], [8.208, 5.837, 5.849], [7.455, 1.891, 9.684], [2.876, 1.287, 7.426], [2.964, 4.958, 12.865], [8.455, 3.114, 7.492], [5.592, 3.574, 5.744], [0.396, 4.783, 12.118], [9.53, 8.482, 6.088], [0.432, 0.506, 7.417], [6.58, 5.996, 5.802], [1.726, 0.815, 5.139], [1.736, 7.68, 10.494], [4.114, 5.325, 6.735], [0.811, 6.047, 8.428], [7.326, 1.817, 5.463], [7.755, 6.532, 10.469], [2.819, 1.576, 15.816], [5.082, 0.529, 11.678], [5.192, 8.124, 11.074], [1.43, 6.865, 7.176], [7.804, 1.983, 11.271], [1.761, 5.754, 6.025], [9.579, 4.567, 11.099], [10.347, 4.117, 9.69], [8.563, 4.352, 5.193], [4.307, 7.985, 12.402], [5.712, 1.647, 7.577], [4.279, 8.129, 9.756], [5.797, 2.002, 6.006], [3.373, 0.549, 11.722], [2.737, 7.598, 7.806], [9.898, 2.016, 5.497], [8.136, 3.012, 21.047], [9.61, 10.012, 22.432], [1.623, 1.328, 19.254], [9.612, 3.012, 22.432], [1.773, 8.261, 21.329], [6.598, 6.331, 16.849], [0.406, 4.76, 22.8], [2.886, 6.511, 21.044], [8.905, 6.996, 17.77], [5.607, 6.513, 20.85], [8.465, 1.263, 22.86], [3.214, 4.762, 22.858], [8.134, 6.515, 21.048], [7.116, 3.238, 17.234], [0.564, 3.01, 18.665], [0.096, 6.534, 18.741], [0.405, 8.262, 22.802], [10.399, 0.383, 14.971], [5.606, 10.012, 20.851], [6.004, 9.979, 18.426], [1.595, 4.923, 19.169], [4.964, 8.765, 14.075], [0.359, 3.011, 20.844], [5.654, 1.261, 22.807], [2.888, 3.012, 21.044], [8.465, 8.264, 22.861], [4.36, 3.01, 22.434], [7.7, 10.268, 14.812], [7.023, 1.263, 21.336], [3.212, 1.262, 22.857], [2.65, 4.942, 15.472], [4.382, 2.066, 17.526], [7.024, 4.763, 21.334], [6.562, 8.201, 19.126], [5.526, 6.426, 18.668], [1.802, 0.055, 15.231], [0.357, 10.01, 20.845], [6.324, 6.887, 11.13], [0.357, 6.512, 20.845], [8.466, 4.764, 22.86], [7.672, 8.248, 16.372], [7.021, 8.263, 21.337], [1.775, 4.76, 21.329], [5.643, 9.036, 16.525], [2.74, 5.257, 17.425], [2.046, 9.955, 18.783], [6.594, 1.248, 19.198], [4.357, 10.011, 22.435], [9.252, 7.903, 15.217], [4.465, 4.645, 18.419], [6.752, 7.795, 14.38], [8.133, 4.936, 17.42], [1.774, 1.262, 21.328], [9.61, 6.512, 22.432], [7.931, 10.033, 17.391], [5.654, 4.761, 22.804], [1.42, 8.137, 19.252], [4.357, 6.51, 22.434], [5.609, 3.011, 20.85], [5.765, 3.04, 18.629], [1.434, 6.786, 13.92], [3.951, 9.799, 18.394], [3.212, 8.262, 22.856], [3.204, 9.177, 14.946], [0.405, 1.263, 22.8], [6.88, 4.883, 19.199], [4.218, 6.703, 14.601], [1.562, 9.671, 16.934], [8.884, 0.943, 16.075], [2.885, 10.012, 21.045], [8.134, 10.013, 21.048], [5.653, 8.262, 22.809], [0.025, 6.462, 15.327], [8.475, 8.84, 13.707], [2.251, 3.171, 17.447], [3.812, 6.969, 17.767], [0.641, 7.3, 12.026], [9.693, 4.609, 18.626], [7.98, 3.828, 14.882], [1.046, 6.381, 17.021], [9.93, 1.992, 17.471], [6.033, 5.983, 14.827], [1.897, 2.615, 12.085], [8.147, 2.427, 14.844], [3.182, 2.262, 16.931], [6.382, 1.775, 12.078], [3.716, 8.598, 16.759], [9.661, 8.772, 12.149], [6.733, 1.254, 13.973]]}, "structure_after_r2SCAN": {"cell_angstrom": [10.5, 10.5, 28.0], "elements": "O O O Si O Si Si Si Si O O O Si O O Si O O Si O Si O O Si O Si O Si O Si O O O O O Si O O Si O Si O O O O O O Si O O O O O O O Si O Si Si Si Si O Si O O O O O Si O O O O Hf O Hf Hf O O O O O O O O O Hf Hf O O O Hf O Hf O O O O Hf O Hf O O O Hf O Hf Hf O O O O Hf Hf Hf O Hf Hf O Hf O O O Hf Hf Hf O O O Hf O Hf O O O O O O O O Hf O O O Mg Mg O O Mg O B O O Mg O O B O Mg O Mg", "tags": "10100111100101111100001100001000111111010101001000010001111010110101010022122122122221112121112222212211211121221221111211112212122111212111122211111111111111111", "positions_angstrom": [[2.188, 4.608, 10.357], [8.64, 5.703, 7.42], [2.198, 9.79, 9.014], [5.654, 4.928, 6.61], [6.681, 10.021, 8.719], [6.155, 1.041, 8.982], [1.788, 4.18, 11.866], [2.224, 5.913, 14.219], [1.246, 4.617, 9.042], [6.353, 4.644, 8.056], [8.553, 8.902, 7.301], [8.135, 4.679, 15.45], [1.719, 0.686, 8.401], [8.51, 0.745, 11.848], [9.002, 6.167, 11.454], [9.611, 10.178, 11.314], [4.924, 1.068, 9.989], [0.582, 0.3, 11.69], [2.967, 1.622, 5.831], [2.766, 3.223, 5.52], [8.082, 9.222, 8.799], [2.188, 3.916, 7.889], [7.952, 7.731, 9.45], [1.846, 1.22, 11.198], [8.873, 7.211, 5.272], [7.969, 4.474, 8.266], [9.904, 9.843, 5.26], [2.728, 4.519, 6.474], [6.108, 4.101, 14.258], [0.227, 0.651, 5.801], [0.451, 7.987, 6.642], [4.494, 1.259, 5.338], [8.48, 3.343, 11.63], [9.24, 9.931, 9.736], [7.937, 4.999, 9.835], [2.606, 8.244, 9.369], [1.477, 1.664, 9.669], [5.74, 9.599, 11.412], [8.563, 2.838, 5.878], [4.644, 0.454, 13.283], [8.208, 5.837, 5.849], [7.382, 1.901, 9.68], [2.876, 1.287, 7.426], [2.679, 5.058, 12.881], [8.455, 3.114, 7.492], [5.592, 3.574, 5.744], [0.223, 4.584, 12.079], [9.53, 8.482, 6.088], [0.432, 0.506, 7.417], [6.58, 5.996, 5.802], [1.726, 0.815, 5.139], [1.569, 7.714, 10.469], [4.114, 5.325, 6.735], [0.811, 6.047, 8.428], [7.326, 1.817, 5.463], [7.695, 6.566, 10.49], [1.808, 1.427, 15.567], [4.853, 0.546, 11.584], [5.074, 8.103, 11.221], [1.43, 6.865, 7.176], [7.633, 1.994, 11.285], [1.761, 5.754, 6.025], [9.442, 4.526, 11.03], [10.246, 4.117, 9.615], [8.563, 4.352, 5.193], [4.278, 7.922, 12.588], [5.712, 1.647, 7.577], [4.16, 8.08, 9.899], [5.797, 2.002, 6.006], [3.175, 0.407, 11.438], [2.737, 7.598, 7.806], [9.898, 2.016, 5.497], [7.151, 2.72, 20.895], [8.625, 9.719, 22.28], [0.722, 0.98, 19.059], [8.627, 2.719, 22.28], [0.788, 7.969, 21.176], [5.732, 6.049, 16.761], [-0.579, 4.467, 22.647], [1.901, 6.219, 20.892], [8.03, 6.68, 17.697], [4.622, 6.221, 20.698], [7.48, 0.97, 22.708], [2.228, 4.469, 22.706], [7.149, 6.222, 20.896], [6.215, 2.947, 17.046], [-0.296, 2.721, 18.535], [-0.758, 6.234, 18.6], [-0.58, 7.97, 22.65], [9.558, 0.048, 14.884], [4.621, 9.72, 20.699], [5.184, 9.698, 18.26], [0.702, 4.644, 19.043], [4.756, 9.088, 14.148], [-0.626, 2.718, 20.692], [4.669, 0.969, 22.655], [1.903, 2.72, 20.891], [7.48, 7.972, 22.708], [3.375, 2.718, 22.282], [6.744, 10.292, 14.582], [6.038, 0.971, 21.184], [2.227, 0.97, 22.705], [1.99, 4.767, 15.354], [3.464, 1.866, 17.23], [6.04, 4.47, 21.182], [5.695, 7.915, 18.977], [4.634, 6.154, 18.526], [1.096, -0.218, 14.914], [-0.628, 9.718, 20.693], [6.278, 6.92, 11.166], [-0.628, 6.22, 20.693], [7.481, 4.472, 22.707], [6.99, 7.908, 16.329], [6.036, 7.971, 21.185], [0.79, 4.468, 21.176], [4.908, 8.887, 16.345], [1.889, 5.019, 17.305], [1.274, 9.633, 18.524], [5.656, 0.983, 19.036], [3.372, 9.719, 22.283], [8.642, 7.868, 15.25], [3.568, 4.382, 18.316], [6.189, 7.583, 14.469], [7.241, 4.647, 17.332], [0.789, 0.97, 21.176], [8.625, 6.22, 22.279], [7.162, 9.785, 17.226], [4.669, 4.469, 22.652], [0.5, 7.885, 19.071], [3.372, 6.218, 22.282], [4.624, 2.719, 20.698], [4.837, 2.754, 18.433], [0.827, 6.723, 13.886], [3.172, 9.509, 18.213], [2.227, 7.969, 22.704], [2.754, 9.309, 14.616], [-0.58, 0.97, 22.647], [5.971, 4.564, 19.052], [3.463, 6.783, 14.804], [0.983, 9.33, 16.605], [8.045, 0.736, 15.962], [1.9, 9.72, 20.892], [7.149, 9.72, 20.895], [4.668, 7.969, 22.657], [-0.732, 6.311, 15.159], [8.252, 9.137, 13.799], [1.331, 2.953, 17.27], [2.944, 6.75, 17.67], [0.357, 7.343, 11.929], [8.815, 4.308, 18.488], [7.307, 3.754, 14.772], [0.181, 6.073, 16.874], [9.042, 1.747, 17.351], [5.251, 5.861, 14.639], [1.928, 2.586, 12.073], [7.657, 2.399, 14.771], [2.241, 2.072, 16.684], [6.176, 1.826, 11.992], [2.984, 8.224, 16.355], [9.487, 8.842, 12.227], [5.994, 1.694, 13.941]]}, "run_times": ["melt and quench of 2 cells with the learned potential PET-MAD, 64 runs (161 atoms): 2,740 to 5,607 s each on 4 vCPUs (AMD EPYC, Intel Xeon).", "r²SCAN relaxation, 128 runs (161 atoms): 110 to 922 s each on 16 vCPUs (AMD EPYC, Intel Xeon).", "HSE06 single point, 4 runs (161 atoms): 529 to 701 s each on 16 vCPUs (AMD EPYC, Intel Xeon)."]}